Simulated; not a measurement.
{"material": "amorphous Ta₇₂Zr₂₃Nb₅ oxide", "nominal_atomic_percent": {"Nb": 1.48, "O": 70.46, "Ta": 21.27, "Zr": 6.79}, "how_its_cells_were_made": "The learned potential PET-MAD-S 1.6 cooled 6 melts of about 99 atoms (starting temperature 4000 to 4500 K) at 88 to 99 K/ps, with its pressure corrected to DFT's, to 45% of their starting temperature, and then to 300 K in a few ps. VASP, in r²SCAN+rVV10 without spin, then relaxed each glass's atoms and volume at 0 K. Springs kept the hot anions from pairing. So fast a quench leaves more disorder than a real glass has, and the composition may really crystallise or unmix.", "cell": "Number 1 of 5. One cell's values scatter about the glass's.", "atoms_in_the_cell": {"Nb": 1, "O": 69, "Ta": 21, "Zr": 7}, "structure": {"method": "A learned potential's quench, last relaxed in r²SCAN+rVV10 by our DFT code.", "cubic_cell_side_angstrom": 10.974, "positions_angstrom": {"Nb": [[4.97, 10.79, 7.52]], "O": [[3.87, 6.02, 2.1], [2.18, 9.63, 4.42], [0.33, 8.82, 0.92], [8.76, 7.89, 7.29], [10.33, 8.88, 4.41], [3.98, 9.88, 8.92], [0.06, 6.45, 5.58], [9.52, 3.39, 0.94], [3.95, 1.9, 0.54], [8.95, 9.51, 2.03], [1.0, 9.13, 6.79], [3.15, 10.96, 6.65], [0.13, 0.21, 10.23], [3.52, 9.86, 0.59], [4.16, 3.36, 2.79], [9.42, 0.74, 1.09], [9.0, 4.89, 9.94], [0.47, 3.17, 9.71], [5.49, 1.2, 8.69], [2.47, 1.42, 8.97], [0.11, 6.44, 8.95], [4.2, 3.47, 9.31], [9.17, 1.42, 5.57], [5.94, 0.29, 5.88], [7.38, 10.39, 3.74], [1.84, 8.8, 9.45], [7.13, 7.62, 9.26], [8.03, 10.01, 10.78], [7.32, 8.78, 5.4], [2.65, 5.14, 7.99], [7.21, 5.17, 1.58], [4.58, 10.76, 3.71], [4.23, 7.26, 8.74], [0.23, 0.69, 7.49], [1.51, 7.16, 3.39], [5.99, 6.57, 6.75], [8.03, 5.33, 7.65], [6.16, 9.89, 1.61], [9.8, 3.27, 7.49], [6.12, 2.97, 5.1], [1.44, 3.14, 7.18], [0.38, 6.09, 0.73], [8.97, 1.95, 9.62], [2.61, 7.02, 6.14], [6.26, 1.14, 0.65], [8.63, 6.87, 4.55], [10.95, 3.9, 5.19], [4.95, 8.92, 6.41], [1.0, 1.29, 4.93], [2.46, 3.95, 0.01], [9.87, 5.35, 2.73], [0.94, 2.01, 1.19], [6.63, 9.93, 8.04], [1.68, 4.38, 2.54], [8.81, 7.01, 0.22], [4.78, 4.51, 6.65], [5.24, 7.75, 0.27], [2.77, 1.09, 2.71], [2.52, 7.18, 0.2], [7.05, 3.07, 7.37], [3.66, 2.04, 5.18], [5.1, 7.96, 3.75], [5.74, 5.26, 4.38], [7.35, 7.65, 2.48], [6.81, 3.48, 10.06], [2.79, 4.7, 4.96], [7.53, 1.73, 2.9], [10.07, 8.64, 9.7], [8.24, 4.32, 5.09]], "Ta": [[10.47, 2.07, 10.88], [10.01, 9.94, 0.19], [5.4, 2.33, 10.17], [9.72, 5.32, 4.56], [8.37, 3.49, 8.72], [6.74, 4.65, 6.3], [4.35, 3.68, 4.6], [0.65, 7.53, 10.39], [1.98, 6.13, 1.97], [2.52, 2.93, 1.56], [4.0, 6.3, 7.19], [8.54, 8.62, 3.79], [6.96, 8.2, 7.41], [8.96, 5.19, 1.01], [2.28, 3.25, 9.01], [7.65, 0.23, 1.76], [2.64, 0.55, 4.55], [5.59, 9.44, 4.68], [3.74, 8.44, 10.31], [1.06, 8.29, 5.17], [10.79, 2.08, 6.35]], "Zr": [[7.17, 8.32, 0.45], [1.4, 5.01, 6.27], [1.74, 10.54, 8.21], [4.47, 0.19, 1.64], [7.35, 1.42, 4.87], [9.05, 6.77, 8.97], [5.73, 6.27, 2.71]]}}, "density": {"method": "The volume that VASP's r²SCAN+rVV10 gave after the learned potential's quench.", "known_error": "It was 4% from the measured density (root mean square) in 45 oxide glasses and dense films.", "g_per_cm3": 7.08}, "thermal_conductivity": {"method": "Calculated by the harmonic theory of Allen and Feldman, in r²SCAN+rVV10 without spin, by our plane-wave PAW DFT code. That relaxed the cell's atoms again at its volume, to 0.003 eV/Å, and found its force constants by perturbation theory, at 500 eV and Γ. They were interpolated to 4×4×4 wavevectors, with the long-ranged forces of the Born charges. A mode's diffusivity sums its couplings to the others by the heat flux, and we gave that sum's delta function a Gaussian's standard deviation of 1.2 meV, which is four spacings of the lower half of the modes. The modes have Bose–Einstein statistics, and the structure is frozen at every temperature. Anharmonicity, the long free paths of sound waves, any electrons' heat and a film's interfaces are left out.", "known_error": "It usually reads low, and it failed its check on films. For about 55 bulk oxide glasses at room temperature, it gave a median 0.8 of the measured value, and 0.65 to 1.1 for eight in ten. About a quarter of those were measured as diffusivities, which we multiplied by our own heat capacities. For 19 oxide and nitride films the median was 0.8 too, but that range was 0.5 to 1.6, and it predicted the changes between one laboratory's films no better than assuming none. In–Zn and In–Ga–Zn oxides read 0.45 to 0.75, and no oxide of Hf or Zr could be checked. Other temperatures are nearly unchecked, and the cold values can be much lower still, as Si₃N₄'s was at 100 K.", "cautions": ["Some of these results are doubtful; see the notes after them."], "at_300_k_w_per_m_k": 0.72, "along_x_y_and_z_at_300_k_w_per_m_k": [0.794, 0.673, 0.692], "by_temperature_w_per_m_k": {"100 K": 0.371, "150 K": 0.502, "200 K": 0.598, "250 K": 0.668, "300 K": 0.72, "400 K": 0.787, "500 K": 0.826, "600 K": 0.85}, "notes_on_the_results": {"cautions": ["In this cell, some interpolated modes away from Γ are imaginary, and are left out.", "In this cell, halving or doubling the Gaussian changes the value at 100 K by 12%."]}}, "dielectric_response": {"method": "Perturbation theory in r²SCAN+rVV10 by our DFT code, on a shifted 2×2×2 mesh, with the ions' part from the harmonic modes at Γ. One soft mode can dominate that part in a cell.", "known_error": "These weren't themselves checked against measurements. In 356 oxide cells both constants were a median 2% above those of a method in VASP, whose static constant erred by about 25% against measured oxides. That one was 1.6 to 1.8 times too high for five of nine films with much La or Zr, and only 0.4 to 0.6 of the four highest measured constants, those of Nb₂O₅, SrTa₂O₆, LaLuO₃ and a bismuth borate.", "electronic_dielectric_constant": 4.44, "static_dielectric_constant": 19.9, "mean_born_charges_e": {"Nb": 6.77, "O": -2.52, "Ta": 6.22, "Zr": 5.25}}, "notes_on_the_results": {"remarks": ["One melt gave no relaxation. The relaxation stalled."]}, "run_times": ["r²SCAN+rVV10 relaxation, perturbation theory with a field and Allen–Feldman sums in our DFT code (98 atoms): 544 s on 16 vCPUs (AMD EPYC)."]}